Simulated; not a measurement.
{"formula": "Ge4Se3S", "space_group": "Pmn2_1", "property": "piezoelectric response", "method": {"name": "r²SCAN, from the Berry phases and stresses of strained cells, the Born charges and the vibrations at Γ, at 0 K", "program": "dft", "known_error": "In our tests of r²SCAN on three crystals like wurtzite, d₃₃ was 2 to 20% from the measured one, and a soft crystal's coefficients, or those whose electrons' and atoms' parts largely cancel, can be much further off."}, "structure": {"cell": {"a": 11.241, "b": 5.733, "c": 5.728}, "sites": [["Ge", "2a", 0, 0.2075, 0], ["Ge", "2a", 0, 0.7789, 0.5245], ["Ge", "4b", 0.2488, 0.7232, 0.0049], ["Se", "2a", 0, 0.2253, 0.4562], ["Se", "4b", 0.2499, 0.2704, 0.9542], ["S", "2a", 0, 0.7882, 0.9498]], "relaxed_in": "r²SCAN", "starting_structure": "a calculated one from the Alexandria database"}, "values": {"largest_longitudinal_e_C_per_m2": null, "largest_longitudinal_d_pC_per_N": null, "largest_shear_d_pC_per_N": null, "size_of_hydrostatic_d_pC_per_N": null, "largest_longitudinal_g_mV_m_per_N": null, "largest_thickness_coupling_k2_percent": null, "largest_shear_thickness_coupling_k2_percent": null, "largest_clamped_film_e31f_C_per_m2": null, "largest_harvesting_figure_GPa": null, "e_C_per_m2": null, "d_pC_per_N": null}, "ground_state": {"method": "r²SCAN", "program": "dft", "energy_above_hull_meV_per_atom": 94, "magnetic_order": "none"}, "notes_on_the_results": {"notes": ["No reliable coefficients were found. A vibration at Γ is imaginary, at 80i cm⁻¹, so in r²SCAN the crystal would distort, unless zero-point motion or heat holds it. The response to a strain is given only at a minimum. That vibration's kinetic energy is 58% Ge, 22% Se and 20% S. Moving the atoms along the vibration at 80i cm⁻¹ would lower the space group to Pc.", "The remaining notes are on the crystal's structure and ground state.", "At its size, the gap in r²SCAN is typically 20 to 40% too narrow, by our tests, and can be under half the real one."]}, "run_times": {"this_property": ["r²SCAN DFPT Γ-point phonons, permittivity and Born charges with their ground state (16 atoms, 64 k-points, 512-point k-mesh for the density and further k-points of its own for the field's response): 12 min on 16 vCPUs (AMD EPYC)."]}}